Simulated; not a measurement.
{"formula": "TaNb2Au2", "space_group": "I4/mmm", "property": "electric field gradients and quadrupole couplings", "method": {"name": "r²SCAN", "program": "dft", "known_error": "These runs use's own PAW data, which differ from the ground state's."}, "notes": ["The gradients are for atoms at rest. Vzz is the tensor's principal value of largest size. A coupling is the size of eQVzz/h, for the isotope's tabulated quadrupole moment Q (Stone, IAEA, INDC(NDS)-0833, 2021).", "Spin–orbit coupling is left out, which can move the gradients at and beside Ta and Au. In our tests it moved some heavy elements' by next to nothing, and Bi's in Bi₂Se₃ by over half."], "caution": "Some of these results are doubtful; see the notes after them.", "structure": {"cell": {"a": 3.395, "c": 15.317}, "sites": [["Ta", "2a", 0, 0, 0], ["Nb", "4e", 0, 0, 0.3993], ["Au", "4e", 0, 0, 0.1994]], "relaxed_in": "r²SCAN", "starting_structure": "a calculated one from the Open Quantum Materials Database"}, "values": {"sites": {"Ta": {"Vzz_1e21_V_per_m2": 14.6, "asymmetry": 0.0, "isotope": "181Ta", "quadrupole_coupling_size_MHz": 1118, "highest_NQR_line_MHz": 240}, "Nb": {"Vzz_1e21_V_per_m2": 2.19, "asymmetry": 0.0, "isotope": "93Nb", "quadrupole_coupling_size_MHz": 16.9, "highest_NQR_line_MHz": 2.82}, "Au": {"Vzz_1e21_V_per_m2": -8.53, "asymmetry": 0.0, "Vzz_axis": "along c (along its bonds to Nb and Ta)", "isotope": "197Au", "quadrupole_coupling_size_MHz": 113, "highest_NQR_line_MHz": 56.4}}}, "ground_state": {"method": "r²SCAN", "program": "dft", "energy_above_hull_meV_per_atom": 5, "magnetic_order": "none"}, "notes_on_the_results": {"notes": ["By Löwdin's projections in the DFT code, Au's d orbitals hold 9.57 electrons, and dxy + dx²−y² − (dxz + dyz)/2 − dz² is +0.04, with z along the axis of Vzz. These counts move charge from anions to cations, so they compare only between sites with like neighbours, and to about 0.03 electron. A positive imbalance makes Vzz more positive, but uneven p orbitals, which aren't counted, often outweigh it.", "The gradient at Au is less sure than the known error says. Those of linear gold(I) were 11 to 38% too small, and those of square-planar gold(III) up to 1.9 mm/s off, most of all where the measured one is near zero.", "At Ta and Nb, a coarser mesh of k-points may change the gradient by up to a quarter, or by 0.04 × 10²¹ V/m² where it is small."]}, "run_times": {"this_property": ["r²SCAN single point with electric field gradients (5 atoms, 4,608 k-points): 59 s on 4 vCPUs (Intel Xeon).", "r²SCAN single point with electric field gradients on a coarser k-mesh as a check (5 atoms, 2,352 k-points): 32 s on 4 vCPUs (Intel Xeon).", "r²SCAN single point (5 atoms, 1,125 k-points): 14 s on 4 vCPUs (AMD EPYC).", "Together these used 7.0 vCPU-minutes."]}}